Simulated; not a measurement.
{"formula": "BaMoO4", "space_group": "I4_1/a", "property": "the elastic constants, and the bulk, shear and Young's moduli, in a hybrid", "method": {"name": "small strains in a hybrid, starting from the crystal as relaxed in B3LYP", "program": "dft", "run_in": "B3LYP", "as_run": ["The DFT code strained the relaxed crystal in B3LYP. Its stresses are corrected for a coarse k-mesh by runs of r²SCAN."], "in_general": "The crystal is strained slightly along each independent direction, in the hybrid that relaxed it and its own magnetic order. Each cell's atoms are relaxed on a coarse k-mesh, and r²SCAN's change of stress on a fine one corrects for that, except in a magnetic or correlated insulator, or where a strain nearly closes r²SCAN's gap. The moduli are Hill's means at 0 K. The DFT code relaxes the crystal and each strained cell's atoms, and gives the stresses. Our own scripts combine them and fit the constants."}, "notes": ["The DFT code strained the relaxed crystal in B3LYP. Its stresses are corrected for a coarse k-mesh by runs of r²SCAN."], "structure": {"origin_choice": 2, "cell": {"a": 5.682, "c": 12.956}, "sites": [["Ba", "4a", 0, 0.25, 0.125], ["Mo", "4b", 0, 0.25, 0.625], ["O", "16f", 0.1161, 0.0183, 0.701]], "relaxed_in": "B3LYP", "starting_structure": "a measured one from the Crystallography Open Database"}, "values": {"bulk_modulus_in_GPa": 56, "shear_modulus_in_GPa": 25, "Young's_modulus_in_GPa": 64}, "notes_on_the_results": {"notes": ["Elastic constants in GPa (atoms relaxed under strains of about 1%, x along a and y in the plane of a and b): C₁₁ = 89.8, C₁₂ = 46.2, C₁₃ = 39.3, C₃₃ = 79.8, C₄₄ = 26.5, C₆₆ = 29.2, C₁₆ = −8.9.", "A polycrystal, by Hill's mean: bulk modulus 56.4 GPa, shear modulus 24.6 GPa, Young's modulus 64.3 GPa, Poisson's ratio 0.31.", "Held at the hybrid's lattice and not its own, and with its atoms relaxed, r²SCAN gives a bulk modulus of 51.6 GPa and a shear modulus of 23.1 GPa."]}, "run_times": {"this_calculation": ["r²SCAN relaxation in a fixed cell for the elastic constants, 5 runs (12 atoms, 5×5×5 k-mesh): from 16 s (4 steps) to 50 s (7 steps) on 16 vCPUs, summing to 2.9 min.", "B3LYP relaxation in a fixed cell for the elastic constants, 4 runs (12 atoms, 16 k-points): from 39 s (3 steps) to 2.5 min (4 steps) on 16 vCPUs (AMD EPYC), summing to 7.0 min.", "r²SCAN single point for the elastic constants, 7 runs (12 atoms): from 3 s (16 k-points) to 12 s (5×5×5 k-mesh) on 4 vCPUs (AMD EPYC), summing to 45 s.", "r²SCAN single point for the elastic constants (12 atoms, 5×5×5 k-mesh): 6 s on 16 vCPUs (Intel Xeon).", "Together these used 2.7 vCPU-hours."]}}